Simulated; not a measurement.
{"formula": "NdIr2B2", "space_group": "Fddd", "property": "phonon spectrum", "method": {"name": "harmonic phonons by finite displacements in r²SCAN", "program": "Our DFT code for the forces and phonopy 4.13 for the interpolation, with our own scripts for the force constants and sums", "known_error": "In our tests of r²SCAN, 11 of 136 crystals with a measured structure had an imaginary mode, and in 7 crystals whose lowest mode was at 20i to 73i cm⁻¹, VASP's lay within 9 cm⁻¹ of it."}, "notes": ["The electrons are smeared by 0.15 eV, which weakens any anomaly that comes from the Fermi surface.", "The zone's boundary is listed only where a wave doubles the cell.", "The k-points can move a metal's low modes far: in our tests a denser mesh raised one by half in one metal, and made a large imaginary one real in another.", "A negative frequency is an imaginary one.", "Wavevectors q are in the reciprocal axes of the conventional cell.", "Our tests of these vibrations against measurement had no crystal with a partly filled 4f shell in the core.", "The values leave out spin–orbit coupling.", "The remaining notes are on the crystal's structure and ground state.", "Nd is calculated as trivalent, with its 4f electrons held in the core, so their moment and levels are left out. Its PAW file is pslibrary's, regenerated with an added f projector that was set by agreement with VASP.", "The ground state's values with spin–orbit coupling are our DFT code's without it, plus the changes that VASP finds in r²SCAN, since our DFT code can't add it with our PAW files that hold 4f electrons in the core."], "caution": "Some of these results are doubtful; see the notes after them.", "values": {"has_imaginary_modes": null, "highest_frequency_cm-1": 811, "optical_frequencies_at_gamma_cm-1": [79, 96, 100, 100, 109, 116, 123, 124, 145, 148, 167, 182, 187, 197, 212, 313, 330, 350, 396, 473, 486, 533, 534, 668, 700, 719, 811], "frequencies_at_zone_boundary_cm-1": {"q = (1, 0, 0)": [36, 36, 105, 105, 107, 107, 111, 111, 128, 128, 136, 136, 167, 167, 167, 167, 182, 182, 283, 283, 390, 390, 484, 484, 507, 507, 710, 710, 739, 739], "q = (1/2, 1/2, 1/2)": [50, 60, 61, 78, 84, 103, 105, 118, 123, 134, 134, 135, 151, 161, 163, 169, 196, 206, 305, 333, 354, 373, 481, 490, 519, 521, 681, 719, 728, 766], "q = (0, 0, 1)": [58, 58, 88, 88, 88, 88, 104, 104, 124, 124, 134, 134, 150, 150, 163, 163, 204, 204, 322, 322, 359, 359, 486, 486, 523, 523, 707, 707, 750, 750], "q = (0, 1, 0)": [60, 60, 73, 73, 83, 83, 112, 112, 135, 135, 141, 141, 166, 166, 177, 177, 195, 195, 298, 298, 402, 402, 469, 469, 517, 517, 681, 681, 762, 762]}, "dispersion_cm-1": {"(ζ, 0, 0)": {"ζ = 0": [0, 0, 0, 79, 96, 100, 100, 109, 116, 123, 124, 145, 148, 167, 182, 187, 197, 212, 313, 330, 350, 396, 473, 486, 533, 534, 668, 700, 719, 811], "ζ = 1/2*": [41, 54, 62, 76, 90, 92, 117, 120, 121, 123, 135, 138, 139, 158, 163, 178, 198, 207, 298, 348, 349, 369, 485, 485, 516, 528, 677, 719, 729, 770], "ζ = 3/4*": [-18, 56, 78, 95, 105, 106, 114, 117, 127, 131, 135, 141, 152, 155, 160, 174, 184, 200, 280, 309, 377, 383, 483, 486, 505, 519, 690, 732, 737, 737], "ζ = 1": [36, 36, 105, 105, 107, 107, 111, 111, 128, 128, 136, 136, 167, 167, 167, 167, 182, 182, 283, 283, 390, 390, 484, 484, 507, 507, 710, 710, 739, 739]}, "(0, ζ, 0)": {"ζ = 0": [0, 0, 0, 79, 96, 100, 100, 109, 116, 123, 124, 145, 148, 167, 182, 187, 197, 212, 313, 330, 350, 396, 473, 486, 533, 534, 668, 700, 719, 811], "ζ = 1/2*": [34, 41, 68, 85, 88, 99, 109, 110, 117, 122, 130, 143, 151, 165, 183, 188, 197, 203, 305, 306, 380, 402, 473, 480, 517, 529, 672, 693, 730, 796], "ζ = 1": [60, 60, 73, 73, 83, 83, 112, 112, 135, 135, 141, 141, 166, 166, 177, 177, 195, 195, 298, 298, 402, 402, 469, 469, 517, 517, 681, 681, 762, 762]}, "(0, 0, ζ)": {"ζ = 0": [0, 0, 0, 79, 96, 100, 100, 109, 116, 123, 124, 145, 148, 167, 182, 187, 197, 212, 313, 330, 350, 396, 473, 486, 533, 534, 668, 700, 719, 811], "ζ = 1/2*": [27, 50, 63, 87, 96, 97, 98, 109, 117, 119, 128, 129, 154, 154, 173, 185, 196, 210, 313, 337, 340, 384, 479, 488, 527, 529, 695, 701, 715, 795], "ζ = 1": [58, 58, 88, 88, 88, 88, 104, 104, 124, 124, 134, 134, 150, 150, 163, 163, 204, 204, 322, 322, 359, 359, 486, 486, 523, 523, 707, 707, 750, 750]}}, "density_of_states": {"bin_width_cm-1": 50, "percent_of_modes": [3, 15, 24, 15, 3, 2, 5, 6, 0, 7, 7, 0, 0, 4, 6, 3, 0], "percent_imaginary": "<0.1"}, "mean_frequency_cm-1": null, "zero_point_energy_meV_per_atom": null, "vibrational_entropy_J_per_K_mol_atoms": null, "isochoric_heat_capacity_J_per_K_mol_atoms": null}, "structure": {"origin_choice": 2, "cell": {"a": 6.052, "b": 9.384, "c": 10.576}, "sites": [["Nd", "8a", 0.125, 0.125, 0.125], ["Ir", "16g", 0.125, 0.125, 0.4948], ["B", "16f", 0.125, 0.4461, 0.125]], "relaxed_in": "r²SCAN", "starting_structure": "a calculated one from the Materials Project"}, "ground_state": {"method": "r²SCAN", "program": "our DFT code", "energy_above_hull_meV_per_atom": 0, "magnetic_order_without_4f_moments": "none"}, "notes_on_the_results": {"notes": ["The force constants are from frozen waves at 5 distinct wavevectors, on a superlattice that is at least 11 Å across. One more wave was calculated, where the interpolation was imaginary.", "It isn't settled whether any mode is imaginary. The lowest calculated mode is 21i cm⁻¹ at q = (4/5, 0, 0). That mode's stiffness is within the calculation's noise of zero. It has 67% of its kinetic energy on Nd and 27% on Ir. Nd moves furthest.", "The sums over the modes don't count as values, since they need every mode to be real, which is in doubt. With every imaginary mode taken as a real one of the same size, the sums over the zone give a mean frequency of 284 cm⁻¹, a zero-point energy of 52.7 meV per atom, and at 298 K an entropy of 27.7 and a heat capacity of 20.5 J/(K·mol of atoms). The lowest gap in the spectrum runs from 212 to 278 cm⁻¹.", "The dispersion's lines are in the reciprocal axes of the conventional cell, and run from Γ up to the wave that doubles the primitive cell. A point with * is interpolated, which is least sure for the lowest branches, and can make a real mode imaginary. Here the interpolation may well make the lowest modes too soft.", "The remaining notes are on the crystal's structure and ground state.", "Learned potentials relaxed some other structures of this formula and put them higher, and DFT didn't calculate them, so one may still be lower."]}, "run_times": {"this_property": ["Our DFT code, r²SCAN single point (10 atoms, 384 k-points): 40 s on 4 vCPUs (Intel Xeon).", "Our DFT code, r²SCAN single point, 45 runs: from 28 s (10 atoms, 384 k-points) to 8.7 min (50 atoms, 96 k-points) on 16 vCPUs (Intel Xeon), summing to 72 min.", "phonopy, phonon spectrum and thermal properties from given force constants (10 atoms): 2 s on 4 vCPUs (AMD EPYC).", "phonopy, phonon density of states from given force constants (10 atoms): 4 s on 4 vCPUs (AMD EPYC).", "phonopy, phonon dispersion from given force constants (10 atoms): 2 s on 4 vCPUs (AMD EPYC).", "Together these used 19 vCPU-hours."]}}